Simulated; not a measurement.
{"formula": "Pd3AgAu4", "space_group": "C2/m", "property": "electric field gradients and quadrupole couplings", "method": {"name": "r²SCAN", "program": "our DFT code", "known_error": "In our tests on 74 crystals, 83 quadrupole couplings of various elements lay typically 10% from the measured ones, and within 25% four times in five, though small ones can be far off."}, "notes": ["The gradients are for atoms at rest. Vzz is the tensor's principal value of largest size. A coupling is the size of eQVzz/h, for the isotope's tabulated quadrupole moment Q (Stone, IAEA, INDC(NDS)-0833, 2021). A site's number counts its element's sites in the structure's order. The gradients are calculated with harder PAW data than usual, which can change the gradients at elements other than Au by about a tenth.", "Spin–orbit coupling is left out, which can move the gradients at and beside Au. In our tests it moved some heavy elements' by next to nothing, and Bi's in Bi₂Se₃ by over half."], "caution": "Some of these results are doubtful; see the notes after them.", "structure": {"cell": {"a": 18.664, "b": 2.879, "c": 4.912, "beta": 93.9}, "sites": [["Pd", "2a", 0, 0, 0], ["Pd", "4i", 0.1248, 0, 0.379], ["Ag", "2d", 0, 0.5, 0.5], ["Au", "4i", 0.2504, 0, 0.7489], ["Au", "4i", 0.3781, 0, 0.1203]], "relaxed_in": "r²SCAN", "starting_structure": "a calculated one from the Alexandria database"}, "values": {"sites": {"Pd1": {"Vzz_1e21_V_per_m2": 0.84, "asymmetry": 0.17, "isotope": "105Pd", "quadrupole_coupling_size_MHz": 13.5, "highest_NQR_line_MHz": 4.02}, "Pd2": {"Vzz_1e21_V_per_m2": 1.11, "asymmetry": 0.46, "isotope": "105Pd", "quadrupole_coupling_size_MHz": 17.7, "highest_NQR_line_MHz": 5.11}, "Ag": {"Vzz_1e21_V_per_m2": 2.01, "asymmetry": 0.06}}}, "ground_state": {"method": "r²SCAN", "program": "our DFT code", "energy_above_hull_meV_per_atom": 31, "magnetic_order": "none"}, "notes_on_the_results": {"notes": ["At Au1, a coarser mesh of k-points changes the gradient by 23%.", "By Löwdin's projections, Au1's d orbitals hold 9.76 electrons, and dxy + dx²−y² − (dxz + dyz)/2 − dz² is 0.00, with z along the axis of Vzz; Au2's d orbitals hold 9.74 electrons, and dxy + dx²−y² − (dxz + dyz)/2 − dz² is −0.01, with z along the axis of Vzz. These counts move charge from anions to cations, so they compare only between sites with like neighbours, and to about 0.03 electron. A positive imbalance makes Vzz more positive, but uneven p orbitals, which aren't counted, often outweigh it.", "The gradient at Pd1 and Pd2 is what is left of large parts that cancel. In our repeats of gradients over 0.3 × 10²¹ V/m² that passed our other checks, our DFT code's and VASP's sizes differed by over a quarter at 3 of 36 sites of Pd and 12 of 55 of Pt.", "At Pd1, Pd2 and Ag, a coarser mesh of k-points may change the gradient by up to a quarter, or by 0.04 × 10²¹ V/m² where it is small.", "The remaining notes are on the crystal's structure and ground state.", "Another structure of this formula, one from OQMD in space group I4/mmm, lies 26 meV per atom below the crystal."]}, "run_times": {"this_property": ["Our DFT code, r²SCAN single point with electric field gradients, 2 runs (8 atoms, 800 eV cutoff): 48 s (1,750 k-points) and 2.6 min (3,240 k-points) on 16 vCPUs.", "Our DFT code, r²SCAN single point (8 atoms, 720 k-points): 27 s on 16 vCPUs (Intel Xeon).", "Together these used 62 vCPU-minutes."]}}